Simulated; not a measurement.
{"formula": "Ce5SmN6", "space_group": "C2/m", "property": "orbital make-up of the electronic states", "method": {"name": "r²SCAN, with Löwdin's projections of the states", "program": "our DFT code", "known_error": "In our tests on 61 crystals, our DFT code and VASP agreed within 0.05 eV on a centre and 1 point on a share nine times in ten, but another choice of orbitals often changes a share by 10 to 60% of itself, and typically moves a centre by 0.1 eV, or by 0.3 for an early metal's d and 0.7 for a metal's p."}, "notes": ["Our DFT code projects the states on free atoms' orbitals, made orthogonal by Löwdin's method, and our own script averages over energy, so counts and shares are approximate.", "A shell's centre is the mean energy of the middle 80% of its filled states, over all its element's atoms, and its marks are the means around their 10% and 90% points. Its count includes its share of the bonds, so a formally empty shell has one too.", "What a shell has below the lowest energy that is counted, as in the 2s bands of N, O and F, is left out, so its count can be short.", "Energies are from the Fermi level, and states are counted down to −12 eV. A shell may have gaps between its marks, so its centre is a mean and needn't be a level. Weight in a distant band can pull a mark far out, and the centre too.", "Densities of states are of both spins, and are converged to about 5%, except beside narrow peaks and in dips. Those at the Fermi level are averaged over about 0.1 eV, so beside a steep edge they take in its tail.", "The rest of the states lies in shells that aren't named, such as most elements' outer s, or in no orbital, as between the atoms. Most metals' empty p shells aren't projected on, so their neighbours' counts and shares take in part of that weight.", "The d shells of Ce and Sm are wide enough to take in part of the neighbours' states, so their weight in the filled states and at the Fermi level can be too high.", "These states are calculated without spin–orbit coupling, which would split Ce 4f.", "The remaining notes are on the crystal's structure and ground state.", "Sm is calculated as trivalent, with its 4f electrons held in the core, so their moment and levels are left out. Its PAW file is pslibrary's, regenerated with an added f projector that was set by agreement with VASP.", "r²SCAN leaves the 4f electron of trivalent Ce at the Fermi level, which can make an insulator a metal. A partly filled 4f shell has several states in r²SCAN, and a calculation can end in one that is up to 0.1 eV per atom above the lowest.", "r²SCAN can give a metal moments that are too large, or that the real one lacks, and can choose the wrong order."], "caution": "The crystal's structure or ground state is in some doubt; see the notes after the results.", "values": {"filled_shells": {"Ce 5d": {"electrons_per_atom": 1.6, "centre_eV": -2.81, "lower_mark_eV": -4.0, "upper_mark_eV": -0.7}, "Ce 4f": {"electrons_per_atom": 1.0, "centre_eV": -0.99, "lower_mark_eV": -3.0, "upper_mark_eV": -0.1}, "Sm 5d": {"electrons_per_atom": 1.5, "centre_eV": -2.62, "lower_mark_eV": -3.9, "upper_mark_eV": -0.4}, "N 2p": {"electrons_per_atom": 3.9, "centre_eV": -2.87, "lower_mark_eV": -3.9, "upper_mark_eV": -2.0}}, "states_at_the_fermi_level_per_eV_per_atom": 0.87, "mean_states_per_eV_per_atom_in_ranges_from_the_fermi_level": {"−1.5 to 0 eV": 0.29, "−0.3 to 0 eV": 0.71, "0 to 0.3 eV": 0.73, "0 to 1.5 eV": 3.06}, "shares_at_the_fermi_level_percent": {"Ce 4f": 81, "Ce 5d": 14, "Sm 5d": 3, "N 2p": 2, "the rest": 1}, "states_at_the_fermi_level_per_eV_per_atom_of_its_element": {"Ce 5d": 0.29, "Ce 4f": 1.69, "Sm 5d": 0.31, "N 2p": 0.032}}, "structure": {"cell": {"a": 6.213, "b": 10.756, "c": 6.212, "beta": 109.48}, "sites": [["Ce", "2a", 0, 0, 0], ["Ce", "4g", 0, 0.3336, 0], ["Ce", "4h", 0, 0.1667, 0.5], ["Sm", "2d", 0, 0.5, 0.5], ["N", "4i", 0.2486, 0, 0.7521], ["N", "8j", 0.2483, 0.1678, 0.2486]], "relaxed_in": "r²SCAN", "starting_structure": "a calculated one from the Alexandria database"}, "ground_state": {"method": "r²SCAN", "program": "our DFT code", "energy_above_hull_meV_per_atom": 1, "magnetic_order_without_the_4f_moments_of_Sm": "ferromagnetic", "kind_of_order_is_decided_in_this_method": false}, "notes_on_the_results": {"notes": ["Within 1.5 eV of the Fermi level the density of states, per eV and atom and averaged over about 0.1 eV, is highest (5.85) at +0.95 eV. Within 1.5 eV of the Fermi level it is lowest (0.021) at −1.25 eV.", "The remaining notes are on the crystal's structure and ground state.", "The magnetic order is undecided, since the lowest states are too close to rank with confidence."]}, "run_times": {"this_property": ["Our DFT code, r²SCAN single point with density of states (12 atoms, 294 k-points, 1,859-point k-mesh for the density of states, spin-polarised): 3.5 min on 16 vCPUs (Intel Xeon)."]}}